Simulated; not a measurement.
{"formula": "ZnTeF6", "space_group": "R-3", "property": "surface energy and band edges", "of": {"face": "(0 1 -1 2)", "termination": "half a plane of F, with 2 F at 1.45 Å and ZnTe at 1.96 Å beneath it as cut"}, "method": {"name": "r²SCAN on a slab", "program": "dft"}, "notes": ["The cut leaves half of one plane on each side, and a face that ends in a whole plane can have very different values.", "The cut breaks 6.7 Zn–F (2.02 Å) bonds per nm², for the two new faces together.", "The slab is bare and stoichiometric. A learned potential (PET-OMat) chose its cut and starting positions, from which r²SCAN relaxed it.", "The values leave out spin–orbit coupling.", "The remaining notes are on the crystal's structure and ground state.", "The gap of a halide in r²SCAN is typically 25 to 35% too narrow, by our tests.", "With spin–orbit coupling a gap in r²SCAN is usually too narrow, so it needn't be nearer the real one than the gap without."], "caution": "Some of these results are doubtful; see the notes after them.", "values": {"surface_energy_J_per_m2": null, "ionisation_energy_eV": null, "electron_affinity_eV": null}, "structure": {"cell": {"a": 5.262, "c": 14.37}, "sites": [["Zn", "3a", 0, 0, 0], ["Te", "3b", 0, 0, 0.5], ["F", "18f", 0.0064, 0.3725, 0.749]], "relaxed_in": "r²SCAN", "starting_structure": "a calculated one, made by putting other elements into a structure from the Materials Project or the Crystallography Open Database and relaxing it with the learned potential PET-OMat", "slab": {"atoms": 24, "thickness_A": 11.5, "surface_cell": {"a": 5.26, "b": 5.67, "gamma": 90.0}}}, "ground_state": {"method": "r²SCAN", "program": "dft", "energy_above_hull_meV_per_atom": 103, "magnetic_order": "none"}, "notes_on_the_results": {"notes": ["More than 3.5 Å below the face, neighbouring atoms move 0.5 Å against each other as the slab relaxes, so it may no longer be a piece of this crystal. The relaxed slab lies lower in energy than the crystal. So its figures are unreliable, and none is given as a value."], "on_the_method": {"known_error": "None applies, since it gives no value."}}, "run_times": {"this_property": ["The learned potential PET-OMat, first guess at the structure, which DFT may not use (8 atoms): 9 s on 4 vCPUs (Intel Xeon).", "The learned potential PET-OMat, screening and relaxations of candidate slabs, 3 runs (at most 128 atoms): from 86 s (1 face) to 9.4 min (14 faces) on 16 vCPUs, summing to 13 min.", "r²SCAN relaxation in a fixed cell, 5 runs (cell with vacuum): from 23 s (32 atoms, 9 k-points, 9 steps) to 1.9 min (80 atoms, 8 k-points, 16 steps) on 16 vCPUs (AMD EPYC), summing to 4.1 min.", "r²SCAN single point, 5 runs (cell with vacuum): from 8 s (24 atoms, 16 k-points) to 29 s (80 atoms, 8 k-points) on 16 vCPUs (AMD EPYC), summing to 83 s.", "r²SCAN single point, 4 runs: from 5 s (8 atoms, 120 k-points) to 20 s (32 atoms, 6 k-points, cell with vacuum) on 4 vCPUs (AMD EPYC), summing to 40 s.", "r²SCAN single point with band energies, 2 runs (cell with vacuum): 30 s (48 atoms, 12 k-points, bands at 29 k-points) and 64 s (80 atoms, 8 k-points, bands at 22 k-points) on 16 vCPUs (AMD EPYC).", "r²SCAN single point with band energies (8 atoms, 4×4×4 k-mesh, bands at 1 k-point): 5 s on 4 vCPUs (AMD EPYC).", "HSE06 single point with band energies (8 atoms, 4×4×4 k-mesh, bands at 1 k-point): 10 s on 16 vCPUs (AMD EPYC).", "HSE06 single point (32 atoms, 6 k-points, cell with vacuum): 42 s on 16 vCPUs (AMD EPYC).", "Together these used 5.6 vCPU-hours.", "These runs were for 3 cuts of its faces together."]}}